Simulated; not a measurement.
{"formula": "Sc3In", "space_group": "P6_3/mmc", "property": "a calculation that gave no result", "of": {"calculation": "magnetocrystalline anisotropy", "settings": {"functional": "r2SCAN", "self-consistent": false}}, "method": {"name": "magnetocrystalline anisotropy, for the crystal as relaxed in r²SCAN", "program": "dft"}, "notes": ["The remaining notes are on the crystal's structure and ground state.", "r²SCAN can give a metal moments that are too large, or that the real one lacks, and can choose the wrong order."], "caution": "The crystal's structure or ground state is in some doubt; see the notes after the results.", "structure": {"cell": {"a": 6.402, "c": 5.215}, "sites": [["Sc", "6h", 0.8307, 0.6614, 0.25], ["In", "2c", "1/3", "2/3", 0.25]], "relaxed_in": "r²SCAN", "starting_structure": "a measured one from the Crystallography Open Database"}, "ground_state": {"method": "r²SCAN", "program": "dft", "energy_above_hull_meV_per_atom": 0, "magnetic_order": "ferromagnetic"}, "notes_on_the_results": {"notes": ["The anisotropy is not settled, since the spins' response to spin–orbit coupling could not be solved.", "The remaining notes are on the crystal's structure and ground state.", "Learned potentials relaxed some other structures of this formula and put them higher, and DFT didn't calculate them, so one may still be lower."]}, "run_times": {"this_calculation": ["r²SCAN single point with force-theorem magnetic anisotropy, stopped by an error (8 atoms, 252 k-points, spin-polarised): 20 s on 16 vCPUs (AMD EPYC)."]}}